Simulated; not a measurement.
{"formula": "Sr9Sn3N2", "space_group": "P-3m1", "property": "Bader charges", "method": {"name": "r²SCAN, with Bader's analysis of the density", "program": "our DFT code", "known_error": "In our tests on over 100 crystals, our DFT code's and VASP's mean charges of an element differed by 0.01 e in the median, and by about 0.3 e at most, in perchlorates, where our DFT code's match a calculation with all the electrons."}, "notes": ["Sites are numbered by element in the order of the structure's list, and are given only where an element's atoms differ by 0.05 e or more.", "A Bader charge is not an oxidation state: in a salt it's usually smaller, and in an alloy it also counts how the atoms share the space.", "Our own script averages the atoms' charges, and gives any maximum of the density on a bond between two like atoms of a non-metal or metalloid to those atoms.", "Electrons between the atoms, as in an electride, count as an atom's unless the density has a maximum there.", "The values leave out spin–orbit coupling."], "caution": "The crystal's structure or ground state is in some doubt; see the notes after the results.", "values": {"mean_charges_e": {"Sr": 1.27, "Sn": -2.35, "N": -2.0}, "charges_of_unlike_sites_e": {"Sr1": 1.34, "Sr2": 1.24}, "mean_basin_volumes_Å3": {"Sr": 22.5, "Sn": 62.5, "N": 20.0}, "electrons_outside_the_atoms_per_formula_unit": 0.41}, "structure": {"cell": {"a": 7.44, "c": 9.137}, "sites": [["Sr", "3e", 0.5, 0, 0], ["Sr", "6i", 0.1746, 0.8254, 0.322], ["Sn", "1a", 0, 0, 0], ["Sn", "2d", "1/3", "2/3", 0.6626], ["N", "2d", "1/3", "2/3", 0.1708]], "relaxed_in": "r²SCAN", "starting_structure": "a calculated one from the Alexandria database"}, "ground_state": {"method": "r²SCAN", "program": "our DFT code", "energy_above_hull_meV_per_atom": 0, "magnetic_order": "ferromagnetic"}, "notes_on_the_results": {"notes": ["The density has maxima away from the nuclei, whose 0.41 electrons per formula unit belong to no atom.", "The remaining notes are on the crystal's structure and ground state.", "DFT often gives a metal weak moments that the real one lacks, so this one's may not be real."]}, "run_times": {"this_property": ["Our DFT code, r²SCAN single point with Bader charges (14 atoms, 288 k-points, spin-polarised): 41 s on 16 vCPUs (AMD EPYC)."]}}